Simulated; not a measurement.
{"formula": "Cs2ZnFe(CN)6", "space_group": "Fm-3m", "property": "relaxed structure and formation energy", "method": {"name": "r²SCAN", "program": "dft", "known_error": "On compounds other than oxides and halides in our tests, it missed measured formation enthalpies by 0.06 eV per atom and volumes by 1.6% on average. Its competing phases and elements may have used any of our builds. Put on one zero, their energies agreed within 0.13 meV per atom in nine of ten, but about one magnetic run in fifty ended in another state."}, "notes": ["A learned potential took the relaxation's first steps, and DFT finished it. No distortion of lower symmetry was looked for, except any that an order of spins or orbitals brings, so the crystal may be unstable against one.", "The hull is built from a list of measured and predicted phases of these elements, in the same method. Most of those were relaxed by a learned potential and then loosely by DFT, which in a few left the potential's cell as it was.", "In our tests the cohesive energies of 22 transition metals missed by 0.4 eV per atom on average, and a compound carries its elements' errors in proportion.", "Our list of phases has no other structure of this formula, so none was compared.", "The relaxed crystal is itself among the listed phases, one from the Materials Project.", "The gap in r²SCAN is typically 20 to 30% too narrow, by our tests."], "values": {"formation_energy_eV_per_atom": -0.224, "energy_above_hull_meV_per_atom": 11, "cohesive_energy_eV_per_atom": 5.34, "band_gap_eV": 4.63, "gap_is_direct": false, "least_direct_gap_eV": 4.74, "density_g_per_cm3": 3.25, "volume_Å3_per_atom": 17.32, "magnetic_order": "none", "dimensions_of_bonding": 3, "is_polar": false, "nearest_neighbours_Å": {"C–N": 1.17, "Fe–C": 1.88, "Zn–N": 2.13, "Cs–N": 3.69}, "neighbours": {"Cs": "12 N at 3.69 Å and 12 C at 3.73 Å", "Zn": "6 N at 2.13 Å [ZnN₆ octahedron]", "Fe": "6 C at 1.88 Å [FeC₆ octahedron]", "C": "1 N at 1.17 Å, 1 Fe at 1.88 Å (N–C–Fe 180°) and 4 Cs at 3.73 Å", "N": "1 C at 1.17 Å, 1 Zn at 2.13 Å (C–N–Zn 180°) and 4 Cs at 3.69 Å"}, "lowest_mixture_of_other_formulas": [{"formula": "ZnCN2", "space_group": "I-42d", "share_of_atoms": 0.25, "formation_energy_eV_per_atom": -0.149, "structure_is_from": "the Materials Project"}, {"formula": "Cs2CN2", "space_group": "C2/m", "share_of_atoms": 0.234, "formation_energy_eV_per_atom": -0.566, "structure_is_from": "the Materials Project"}, {"formula": "C", "share_of_atoms": 0.203}, {"formula": "CsC2N3", "space_group": "P1", "share_of_atoms": 0.188, "formation_energy_eV_per_atom": -0.25, "structure_is_from": "our own calculations"}, {"formula": "FeN", "space_group": "F-43m", "share_of_atoms": 0.125, "formation_energy_eV_per_atom": -0.15, "structure_is_from": "the Materials Project"}], "energy_above_that_mixture_meV_per_atom": 11}, "structure": {"cell": {"a": 10.349}, "sites": [["Cs", "8c", 0.25, 0.25, 0.25], ["Zn", "4a", 0, 0, 0], ["Fe", "4b", 0.5, 0.5, 0.5], ["C", "24e", 0.3185, 0, 0], ["N", "24e", 0.2056, 0, 0]], "relaxed_in": "r²SCAN", "before_relaxation": {"source": "a calculated one from the Materials Project", "space_group": "Fm-3m", "cell": {"a": 10.452}, "sites": [["Cs", "8c", 0.25, 0.25, 0.25], ["Zn", "4a", 0, 0, 0], ["Fe", "4b", 0.5, 0.5, 0.5], ["C", "24e", 0.3198, 0, 0], ["N", "24e", 0.2068, 0, 0]]}}, "notes_on_the_results": {"notes": ["The formation energy is relative to bcc Cs, hcp Zn, ferromagnetic bcc Fe, graphite and N₂ molecules.", "No moments survive from a start with parallel spins.", "The band gap is indirect, from X to Γ. The least direct gap lies at X."]}, "run_times": {"relaxation_and_ground_state": ["r²SCAN single point, 2 runs (16 atoms): 5 s (5×5×5 k-mesh) and 10 s (4×4×4 k-mesh, spin-polarised) on 4 vCPUs (AMD EPYC).", "r²SCAN relaxation (16 atoms, 4×4×4 k-mesh, 5 steps): 15 s on 4 vCPUs (Intel Xeon).", "r²SCAN single point with band energies, 2 runs (16 atoms, 4×4×4 k-mesh): 9 s (bands at 5 k-points) and 13 s (bands at 21 k-points) on 4 vCPUs (Intel Xeon).", "Together these used 3.5 vCPU-minutes."]}}